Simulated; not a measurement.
{"formula": "CdBeTe2", "space_group": "P-4m2", "property": "infrared spectrum", "method": {"name": "r²SCAN+rVV10, from the harmonic vibrations at Γ and the Born charges, with the response to a field in r²SCAN", "program": "dft", "known_error": "In our tests of r²SCAN on 200 measured infrared and Raman lines of 41 crystals, half of the frequencies were within 1.6% and nine in ten within 7%, soft ones worst, but no intensity was compared with a measurement."}, "notes": ["By symmetry, the optical modes are A1, seen in Raman spectra alone; and 2B2 + 3E, seen in both Raman and infrared spectra.", "Only a few kinds of bond are examined in naming a mode's motion, so it may also stretch others.", "The lines are at their harmonic, transverse frequencies. Stability away from Γ wasn't calculated. Intensities are areas, averaged over directions and for a mole of the formula as it's written. A relative one has the largest as 100, and is null where symmetry forbids the line. Brackets give the direction of the field that is absorbed. Only the main shares of the kinetic energy are given.", "The values leave out spin–orbit coupling.", "The remaining notes are on the crystal's structure and ground state.", "The gap in r²SCAN+rVV10 is typically 20 to 30% too narrow, by our tests.", "With spin–orbit coupling a gap in r²SCAN+rVV10 is usually too narrow, so it needn't be nearer the real one than the gap without."], "values": {"infrared_active_lines": 5, "strongest_line_cm-1": 375, "its_intensity_km_per_mol": 831, "total_intensity_km_per_mol": 1212, "highest_polar_longitudinal_frequency_cm-1": 459, "lines": [{"frequency_cm-1": 59, "symmetry": "E (⊥ c)", "relative_intensity": 2, "raman_active": true, "kinetic_energy": "Te 65%, Cd 31%"}, {"frequency_cm-1": 146, "symmetry": "A1", "relative_intensity": null, "raman_active": true, "kinetic_energy": "Te 100%"}, {"frequency_cm-1": 151, "symmetry": "E (⊥ c)", "relative_intensity": 9, "raman_active": true, "kinetic_energy": "Te 61%, Cd 39%"}, {"frequency_cm-1": 160, "symmetry": "B2 (∥ c)", "relative_intensity": 11, "raman_active": true, "kinetic_energy": "Cd 70%, Te 30%"}, {"frequency_cm-1": 375, "symmetry": "E (⊥ c)", "relative_intensity": 100, "raman_active": true, "kinetic_energy": "Be 94%", "motion": "stretches Be–Te"}, {"frequency_cm-1": 445, "symmetry": "B2 (∥ c)", "relative_intensity": 25, "raman_active": true, "kinetic_energy": "Be 97%", "motion": "stretches Be–Te"}]}, "structure": {"cell": {"a": 4.233, "c": 6.265}, "sites": [["Cd", "1a", 0, 0, 0], ["Be", "1c", 0.5, 0.5, 0.5], ["Te", "2g", 0, 0.5, 0.2901]], "relaxed_in": "r²SCAN+rVV10", "starting_structure": "a calculated one from the Open Quantum Materials Database"}, "ground_state": {"method": "r²SCAN+rVV10", "program": "dft", "energy_above_hull_meV_per_atom": 57, "magnetic_order": "none"}, "notes_on_the_results": {"notes": ["The Born charges, as means over directions and each element's atoms, are 2.12 for Cd, 1.67 for Be and −1.90 for Te.", "The remaining notes are on the crystal's structure and ground state.", "Another structure of this formula, one built by analogy in space group I-42d, lies 39 meV per atom below the crystal."]}, "run_times": {"this_property": ["r²SCAN+rVV10 finite-difference Γ-point phonons with their ground state (4 atoms, 150 k-points): 22 s on 16 vCPUs (Intel Xeon).", "r²SCAN DFPT permittivity and Born charges with their ground state (4 atoms, 150 k-points, further k-points of its own for the field's response): 40 s on 4 vCPUs (Intel Xeon).", "Together these used 8.5 vCPU-minutes."]}}